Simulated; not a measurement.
{"formula": "Ti4W2C3S3", "space_group": "C2/c", "property": "plasma frequency and Fermi velocity", "method": {"name": "r²SCAN", "program": "The DFT code and BoltzTraP2 26.3.1", "known_error": "In our tests on 28 metals, its plasma frequencies missed the measured ones by 13% in the median and were mostly too high, most of all in the magnets Fe and FeSn, at 1.7 and 2.6 times the measured."}, "notes": ["BoltzTraP2 interpolated the bands from 4015 irreducible k-points. The sums over the Fermi surface are at 300 K, without spin–orbit coupling. The plasma frequency is Drude's, unscreened. All electrons are taken to have one mean free path λ, which isn't calculated. Correlations that make electrons heavier are left out."], "values": {"plasma_frequency_eV": 2.86, "rms_fermi_velocity_1e5_m_per_s": 3.39, "resistivity_times_mean_free_path_1e-16_ohm_m2": 21.5, "lowest_plasma_frequency_eV": 2.24, "highest_plasma_frequency_eV": 3.15, "resistivity_times_mean_free_path_along_best_axis_1e-16_ohm_m2": 18.3, "resistivity_times_mean_free_path_along_worst_axis_1e-16_ohm_m2": 32.7}, "structure": {"cell": {"a": 9.712, "b": 5.615, "c": 11.562, "beta": 106.17}, "sites": [["Ti", "8f", 0.1157, 0.0838, 0.098], ["Ti", "8f", 0.2176, 0.083, 0.402], ["W", "8f", 0.0551, 0.4161, 0.9126], ["C", "4c", 0.25, 0.25, 0], ["C", "8f", 0.0857, 0.2437, 0.5001], ["S", "4e", 0, 0.9106, 0.25], ["S", "8f", 0.1639, 0.4196, 0.2503]], "relaxed_in": "r²SCAN", "starting_structure": "a calculated one from the Open Quantum Materials Database"}, "ground_state": {"method": "r²SCAN", "program": "dft", "energy_above_hull_meV_per_atom": 95, "magnetic_order": "none"}, "notes_on_the_results": {"notes": ["The plasma frequency is 3.15 eV along a, 3.09 along b and 2.24 normal to the ab plane, with a root mean square of 2.86. On their own k-mesh, these sums have 0.34 states per eV and atom at the Fermi level.", "The resistivity times λ is 18.3 × 10⁻¹⁶ Ω m² along b, 18.3 along a and 32.7 normal to the ab plane, with a harmonic mean of 21.5."]}, "run_times": {"this_property": ["r²SCAN single point with band energies, 13 runs (24 atoms, 144 k-points): from 26 s (bands at 199 k-points) to 2.3 min (bands at 1,004 k-points) on 16 vCPUs, summing to 14 min.", "BoltzTraP2, band interpolation and Boltzmann transport, 4 runs (24 atoms, 12 bands): from 3 s (85 irreducible k-points) to 8 s (1,392 irreducible k-points) on 4 vCPUs (Intel Xeon), summing to 18 s.", "BoltzTraP2, band interpolation and Boltzmann transport (24 atoms, 12 bands, 4,015 irreducible k-points): 47 s on 32 vCPUs (Intel Xeon).", "Together these used 4.1 vCPU-hours."]}}